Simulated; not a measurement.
{"formula": "Ba3Ag4Zn4", "space_group": "Immm", "property": "electric field gradients and quadrupole couplings", "method": {"name": "r²SCAN", "program": "dft", "known_error": "In our tests on 74 crystals, 83 quadrupole couplings of various elements lay typically 10% from the measured ones, and within 25% four times in five, though small ones can be far off."}, "notes": ["The gradients are for atoms at rest. Vzz is the tensor's principal value of largest size. A coupling is the size of eQVzz/h, for the isotope's tabulated quadrupole moment Q (Stone, IAEA, INDC(NDS)-0833, 2021). A site's number counts its element's sites in the structure's order."], "caution": "Some of these results are doubtful; see the notes after them.", "values": {"sites": {"Ba1": {"Vzz_1e21_V_per_m2": -4.2, "asymmetry": 0.02, "isotope": "137Ba", "quadrupole_coupling_size_MHz": 24.0, "highest_NQR_line_MHz": 12.0}, "Ba2": {"Vzz_1e21_V_per_m2": 2.33, "asymmetry": 0.99, "isotope": "137Ba", "quadrupole_coupling_size_MHz": 13.3, "highest_NQR_line_MHz": 7.67}, "Ag1": {"Vzz_1e21_V_per_m2": 6.85, "asymmetry": 0.01}, "Ag2": {"Vzz_1e21_V_per_m2": 11.0, "asymmetry": 0.25}, "Zn1": {"Vzz_1e21_V_per_m2": 5.93, "asymmetry": 0.35, "Vzz_axis": "along a", "isotope": "67Zn", "quadrupole_coupling_size_MHz": 17.5, "highest_NQR_line_MHz": 5.13}, "Zn2": {"Vzz_1e21_V_per_m2": -0.88, "asymmetry": 0.33, "Vzz_axis": "along c (towards a neighbouring Ag)", "isotope": "67Zn", "quadrupole_coupling_size_MHz": 2.61, "highest_NQR_line_MHz": 0.767}}}, "structure": {"cell": {"a": 4.662, "b": 4.672, "c": 26.762}, "sites": [["Ba", "2a", 0, 0, 0], ["Ba", "4j", 0.5, 0, 0.3486], ["Ag", "4i", 0, 0, 0.2495], ["Ag", "4j", 0.5, 0, 0.1012], ["Zn", "4i", 0, 0, 0.4505], ["Zn", "4j", 0.5, 0, 0.2028]], "relaxed_in": "r²SCAN", "starting_structure": "a calculated one from the Alexandria database"}, "ground_state": {"method": "r²SCAN", "program": "dft", "energy_above_hull_meV_per_atom": 50, "magnetic_order": "none"}, "notes_on_the_results": {"notes": ["At Zn2, a coarser mesh of k-points changes the gradient by 7%.", "At Ba1, Ba2, Ag1 and Ag2, a coarser mesh of k-points may change the gradient by up to a quarter, or by 0.04 × 10²¹ V/m² where it is small.", "Where the asymmetry is near 1, Vzz's sign and axis say little."]}, "run_times": {"this_property": ["r²SCAN single point with electric field gradients (11 atoms, 675 k-points): 18 s on 16 vCPUs (AMD EPYC).", "r²SCAN single point with electric field gradients (11 atoms, 324 k-points): 54 s on 4 vCPUs (AMD EPYC).", "Together these used 8.4 vCPU-minutes."]}}